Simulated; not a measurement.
{"formula": "CuH4P2O6", "space_group": "P2_1/c", "property": "electric field gradients and quadrupole couplings", "method": {"name": "r²SCAN", "program": "dft", "known_error": "In our tests on 74 crystals, none a known magnet or with a U, 83 quadrupole couplings lay typically 10% from the measured ones, but small ones can be far off, and in four salts with nearly degenerate d orbitals Fe's Mössbauer splittings were mostly 1.6 to 3 times too large."}, "notes": ["The gradients are for atoms at rest. Vzz is the tensor's principal value of largest size. A coupling is the size of eQVzz/h, for the isotope's tabulated quadrupole moment Q (Stone, IAEA, INDC(NDS)-0833, 2021). A site's number counts its element's sites in the structure's order.", "The gradients are those of the magnetic state, whose order, uneven filling of the orbitals or slight distortion can give a site a gradient or an asymmetry that the structure's symmetry forbids. Where it makes a site's atoms differ, the largest is given. An NQR line leaves out the hyperfine field of that order, which would split it.", "Our tests had no ²H. Where water or a CH₃, NH₃ or NH₄ group turns, a measured coupling is an average, and can be far smaller.", "The remaining notes are on the crystal's structure and ground state.", "r²SCAN binds monovalent Cu in oxides too weakly against divalent Cu and the metal, by about 0.1 eV for each Cu atom in our test against measurement. So it makes Cu₂O unstable against CuO and Cu, though the real one is stable.", "r²SCAN can choose the wrong magnetic order, or give one to a crystal that really has none."], "caution": "Some of these results are doubtful; see the notes after them.", "values": {"sites": {"Cu": {"Vzz_1e21_V_per_m2": -15.1, "asymmetry": 0.19, "Vzz_axis": "at 83° to its shortest bond (to O)", "isotope": "63Cu", "quadrupole_coupling_size_MHz": 80.1, "highest_NQR_line_MHz": 40.3}, "H1": {"Vzz_1e21_V_per_m2": 1.72, "asymmetry": 0.01, "isotope": "2H", "quadrupole_coupling_size_MHz": 0.119, "highest_NQR_line_MHz": 0.089}, "H2": {"Vzz_1e21_V_per_m2": 2.88, "asymmetry": 0.09, "isotope": "2H", "quadrupole_coupling_size_MHz": 0.199, "highest_NQR_line_MHz": 0.154}, "H3": {"Vzz_1e21_V_per_m2": 2.92, "asymmetry": 0.1, "isotope": "2H", "quadrupole_coupling_size_MHz": 0.202, "highest_NQR_line_MHz": 0.156}, "H4": {"Vzz_1e21_V_per_m2": 1.74, "asymmetry": 0.02, "isotope": "2H", "quadrupole_coupling_size_MHz": 0.12, "highest_NQR_line_MHz": 0.091}, "P1": {"Vzz_1e21_V_per_m2": 3.37, "asymmetry": 0.91}, "P2": {"Vzz_1e21_V_per_m2": -3.88, "asymmetry": 0.87}, "O1": {"Vzz_1e21_V_per_m2": 8.29, "asymmetry": 0.81, "isotope": "17O", "quadrupole_coupling_size_MHz": 5.13, "highest_NQR_line_MHz": 1.4}, "O2": {"Vzz_1e21_V_per_m2": 8.86, "asymmetry": 0.37, "isotope": "17O", "quadrupole_coupling_size_MHz": 5.49, "highest_NQR_line_MHz": 1.61}, "O3": {"Vzz_1e21_V_per_m2": 11.9, "asymmetry": 0.7, "isotope": "17O", "quadrupole_coupling_size_MHz": 7.34, "highest_NQR_line_MHz": 2.04}, "O4": {"Vzz_1e21_V_per_m2": 8.99, "asymmetry": 0.65, "isotope": "17O", "quadrupole_coupling_size_MHz": 5.56, "highest_NQR_line_MHz": 1.56}, "O5": {"Vzz_1e21_V_per_m2": 12.5, "asymmetry": 0.64, "isotope": "17O", "quadrupole_coupling_size_MHz": 7.76, "highest_NQR_line_MHz": 2.18}, "O6": {"Vzz_1e21_V_per_m2": 8.5, "asymmetry": 0.69, "isotope": "17O", "quadrupole_coupling_size_MHz": 5.26, "highest_NQR_line_MHz": 1.46}}}, "structure": {"cell": {"a": 7.506, "b": 9.961, "c": 7.426, "beta": 99.48}, "sites": [["Cu", "4e", 0.1932, 0.0823, 0.0701], ["H", "4e", 0.0115, 0.6212, 0.9195], ["H", "4e", 0.255, 0.6482, 0.3426], ["H", "4e", 0.3748, 0.0861, 0.4662], ["H", "4e", 0.4743, 0.6806, 0.633], ["P", "4e", 0.0362, 0.7034, 0.7734], ["P", "4e", 0.453, 0.0683, 0.7712], ["O", "4e", 0.027, 0.6161, 0.6031], ["O", "4e", 0.1011, 0.1843, 0.2537], ["O", "4e", 0.236, 0.7464, 0.3228], ["O", "4e", 0.3142, 0.0074, 0.877], ["O", "4e", 0.356, 0.1253, 0.585], ["O", "4e", 0.4007, 0.0316, 0.26]], "relaxed_in": "r²SCAN", "starting_structure": "a measured one from the Crystallography Open Database"}, "ground_state": {"method": "r²SCAN", "program": "dft", "energy_above_hull_meV_per_atom": 98, "magnetic_order": "antiferromagnetic"}, "notes_on_the_results": {"notes": ["By Löwdin's projections, Cu's d orbitals hold 9.24 electrons, and dxy + dx²−y² − (dxz + dyz)/2 − dz² is −0.66, with z along the axis of Vzz. These counts move charge from anions to cations, so they compare only between sites with like neighbours, and to about 0.03 electron. A positive imbalance makes Vzz more positive, but uneven p orbitals, which aren't counted, often outweigh it.", "Where the asymmetry is near 1, Vzz's sign and axis say little.", "The remaining notes are on the crystal's structure and ground state.", "Without a U, the gap in r²SCAN of a compound with moments on an open d shell can be several times too narrow."]}, "run_times": {"this_property": ["r²SCAN single point with electric field gradients (104 atoms, 40 k-points, spin-polarised): 2.8 min on 16 vCPUs (AMD EPYC).", "r²SCAN single point (104 atoms, 40 k-points, spin-polarised): 3.6 min on 16 vCPUs (AMD EPYC).", "Together these used 1.7 vCPU-hours."]}}